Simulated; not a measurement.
{"series": "Knocking Al, kicked with one shared ligand, off bare Al(100), along the normal, after a modification (added Cl)", "what_changes": "the coverage, and with it the site", "about": "These values are gathered from the members' own records, and the series may have further members that aren't given here. A pair of members is compared in the methods that have both. The methods disagree on it if two put it in opposite orders, each by more than any stated margin, and it's otherwise too close to tell if one is within that margin. Signs are counted likewise. A percentage is null where the mean size is within the margin. Agreement between methods doesn't show that they're right.", "quantities": [{"quantity": "the least kick that takes it off, in eV", "methods_and_checks": ["Molecular dynamics in r²SCAN in VASP, on few k-points, with each threshold found to within 3%. Where surfaces are compared, each has one site, chosen for its few bonds to the host, and beside a foreign atom if any is. It needn't be the easiest site. A group's atoms all get the same velocity, and the threshold for a recoil of just one of them could be quite different. A sample was searched again in other functionals. Three thresholds in r²SCAN were checked against electron-beam damage. A threshold's largest part is the energy to free an atom, which was checked by 24 elements' cohesive energies, without zero-point or spin–orbit terms. In r²SCAN those are a mean of 0.36 eV (6%) off, and the differences between elements 0.51 eV (25%), of which 94% have the right sign. The three thresholds meet the marks that were set beforehand, but those differences miss theirs, of 20%, so a comparison between elemental solids is rough."], "members": [{"member": "4 in the cell, or 3.1 per nm²: AlCl from atom 65, with 7 bonds to Al", "r²SCAN": 4.24}, {"member": "8 in the cell, or 6.3 per nm²: AlCl from atom 68, with 8 bonds to Al", "r²SCAN": 4.81}, {"member": "16 in the cell, or 12.6 per nm²: AlCl from atom 48, with 5 bonds to Al", "r²SCAN": 5.77}]}, {"quantity": "the frozen removal energy, in eV", "methods_and_checks": ["In VASP, on few k-points. The energy to take the kicked atoms far away with every atom frozen, theirs and the slab's, as single points on the r²SCAN structure. The slab and the free atoms are each neutral, and each the lowest that a few starting spins led to. The other methods start from r²SCAN's electronic states, and only rVV10 has long-range dispersion. Nothing relaxes, so it's more than a desorption energy. It can't be measured."], "members": [{"member": "4 in the cell, or 3.1 per nm²: AlCl from atom 65, with 7 bonds to Al", "r²SCAN": 3.31, "r²SCAN+rVV10": 3.58, "PBEsol": 3.3, "RPBE": 2.38}, {"member": "8 in the cell, or 6.3 per nm²: AlCl from atom 68, with 8 bonds to Al", "r²SCAN": 4.11, "r²SCAN+rVV10": 4.4, "PBEsol": 4.08, "RPBE": 3.12}, {"member": "16 in the cell, or 12.6 per nm²: AlCl from atom 48, with 5 bonds to Al", "r²SCAN": 3.79, "r²SCAN+rVV10": 4.09, "PBEsol": 3.66, "RPBE": 2.66}], "agreement": {"margin": 0.1, "all methods": {"on_each_member's_sign": {"agree": 3, "disagree": 0}, "on_each_pair's_order": {"agree": 3, "disagree": 0}}, "r²SCAN+rVV10 against r²SCAN": {"on_each_member's_sign": {"agree": 3, "disagree": 0}, "on_each_pair's_order": {"agree": 3, "disagree": 0}, "mean_difference": 0.287, "mean_absolute_difference_as_percent_of_the_mean_size": 7.7, "mean_absolute_difference_in_changes_between_members_as_percent_of_their_mean_size": 3.7}, "PBEsol against r²SCAN": {"on_each_member's_sign": {"agree": 3, "disagree": 0}, "on_each_pair's_order": {"agree": 3, "disagree": 0}, "mean_difference": -0.0567, "mean_absolute_difference_as_percent_of_the_mean_size": 1.5, "mean_absolute_difference_in_changes_between_members_as_percent_of_their_mean_size": 15.0}, "RPBE against r²SCAN": {"on_each_member's_sign": {"agree": 3, "disagree": 0}, "on_each_pair's_order": {"agree": 3, "disagree": 0}, "mean_difference": -1.02, "mean_absolute_difference_as_percent_of_the_mean_size": 27.2, "mean_absolute_difference_in_changes_between_members_as_percent_of_their_mean_size": 25.0}}}]}